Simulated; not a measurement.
{"property": "capture of carriers at a defect's level", "host": "β-Ga₂O₃", "formula": "Ga2O3", "space_group": "C2/m", "defect": "Os on a site of Ga", "symbol": "Os_Ga", "level": "(+1/0)", "lies_on": "site 2 of Ga's 2 kinds (6 O at a mean 2.00 Å in the crystal)", "series": ["Capture at the levels of Os_Ga in β-Ga₂O₃", "Capture at the (+1/0) level of Os_Ga in β-Ga₂O₃, alone and with a neighbouring defect", "Capture at the (+1/0) level of defects on a site of Ga in β-Ga₂O₃", "Capture at the (+1/0) level of Os on a cation's site, in several hosts"], "method": "Every value is calculated by DFT, and not measured, in our plane-wave PAW DFT code. Each is under its method's name: the screened hybrid HSE06; DD-r²SCAN, which is r²SCAN with a share of 1/ε∞ = 0.265 of unscreened exact exchange; the middle-range hybrid HISS; or plain r²SCAN, whose gap is too narrow. The cell has 170 sites, on r²SCAN's lattice, with one mean-value k-point and smooth cutoffs centred on 510 eV (HSE06 and HISS) and 540 eV (DD-r²SCAN and r²SCAN). Each charge's start came from a search of many sites, shapes and spins in r²SCAN and HSE06. HSE06 relaxed those starts. To find two states that a downhill path joins, one charge's structure is then given the other charge and relaxed. Each method relaxed both states at those spins, and followed each along the line through the minima, with closed shells kept unpolarised. Lower electronic states were searched for at both minima's structures, and not at the other points. The points take a looser SCF tolerance than the default, which moved a test's energy by under 0.2 meV. Where the carrier leaves its orbital on the defect, the difference of the two curves is extended as a straight line. Levels have Kumagai and Oba's correction (Phys. Rev. B 89, 195205), and count from that method's own band edges. The ions beyond the cell are added, as a second vibration that a point charge displaces, to the relaxation energies, Huang–Rhys factors, light, barriers and cross-sections. Cross-sections follow Alkauskas, Yan and Van de Walle (Phys. Rev. B 90, 075202), on each method's anharmonic curves. All take HSE06's electron–phonon coupling with the bands within 26 meV of the edge, uncorrected for the cell's charge, and a point charge's Sommerfeld factor at HSE06's harmonic mean mass. That analysis is by our own code. There is no spin–orbit coupling, dispersion term, vibrational entropy or narrowing of the gap by vibrations.", "lab_check": {"result": "This kind missed most of the marks that were set before it was compared with measurements. Only its levels passed. The figures are HSE06's, mostly for Si, Ge and GaN, and no gate oxide or silicon nitride was checked.", "levels": "Passed in HSE06 and DD-r²SCAN, and missed in the other two. 55 of 57 were found, and missed by 0.13 eV on average (10% of the gap), and by up to 0.67. DD-r²SCAN's missed by 0.13, HISS's by 0.18 and r²SCAN's by 0.28. Differences within a host missed by 0.14 eV, which is 90% of their mean size, though those over 0.2 eV had the right sign in 93% of pairs. The only three in oxides (Ga₂O₃ and ZnO) were all about 0.4 eV too shallow (34 to 71% of their depth). HSE06's gaps of GaN and AlN are 8% too narrow, and the other hybrids' 5 to 16% too wide. Oxides' gaps may be further off.", "relaxation_energies": "Missed. 20 were too large by 0.17 eV on average (53% of the measured mean), as an offset and not a factor, and the other hybrids' were larger still. In GaN about 0.07 eV of that comes from how the measured ones are defined. Changes within a host were good to 28%, and those over 0.1 eV had the right sign in 96% of pairs. Ten phonon energies were 37% too low, largely as they leave out the ions beyond the cell.", "light": "Missed. All 16 energies were too low, by 0.45 eV on average (17%; DD-r²SCAN's missed by 12% and HISS's by 11%) and by up to 1.3 in ZnO, though changes over 0.2 eV within a host all had the right sign. Ten widths in GaN were within 11% on average, but their order was unreliable.", "cross_sections": "Missed badly. 30 of 44 got a value. The 16 that release under three times their relaxation energy were off by a median factor of 10, and by up to 10⁵. The other 14 were off by a median factor of about 6,000, and by up to 10¹⁰ or more, nearly all too low, as were all 7 at attractive centres.", "barriers": "Missed. The cross-sections' own had a value for only 11, which missed by 0.02 eV on average, or as much as their size. Of the 16 classical barriers on the curves, 8 were under 0.1 eV, and the rest were 0.12 to 2.3 eV. So a high barrier or a small cross-section here doesn't show that the real capture is slow."}, "known_error": "A random sample, of 69 levels of 25 defects, was repeated in HSE06 in a cell about twice as large, at one k-point. In gaps over 2 eV the levels moved by 0.3% of the gap on average, the relaxation energies by 1.5% of their mean and the barriers by 5% of theirs. In narrower gaps those were 1.3%, 7% and 27%, the last mostly in a few cases. Cross-sections typically moved under twofold, but at worst by over 10⁵ (in Ge). By the later, fuller set of those repeats, about one in nine distances between the minima, and one in seven Huang–Rhys factors, moved by 10% or more. Searching 26 crossings in all coordinates changed their barriers by about 20% of their mean, and lowered 5 by over 0.1 eV. In a small cell, VASP's HSE06 repeated 172 sums of the two relaxation energies to 0.3% of their mean in the wider gaps, and to 0.5% in the narrower. In one more it ended in another electronic state, and was 55% higher. A barrier that rests on an extended curve is rough. Searching 47 defects again, with three times the random moves, found a state that was over 0.1 eV lower at 5 of their 154 stable charges (3%), all in oxides.", "definitions": "Q is the mass-weighted distance along the straight line from the higher charge's minimum (x = 0) to the lower's (x = 1). A charge's relaxation energy is its energy at the other's structure above its own minimum. Its phonon energy is from the cell's curvature along Q about that minimum, and its Huang–Rhys factor counts the phonons in its relaxation. A barrier on the curves is the least classical energy at which the two states meet, with the carrier at its band's edge. Tunnelling or a crossing off the line can make a real activation energy far lower, and a repulsive centre's field adds to it. Marcus's is (released − λ)²/4λ, for the mean relaxation energy λ, where the two are within twofold. A capture is inverted if it releases more than the final charge's relaxation energy. Light's energies are vertical ones, between the level and that band's edge. They're given where they lie in the gap and both charges keep the carrier on the defect, and don't show that it glows. A width is at half height, for a Gaussian. It takes one vibration along the line for all those in the cell, and so is narrower than they would give wherever soft and stiff ones both take part. A cross-section is for direct capture by many phonons alone, into one final structure, and is the coefficient over √(3kT/m), with the density-of-states mass. It leaves out capture through excited or hydrogen-like states, other vibrations, Auger capture and light, so a real one can be far larger. The carrier is taken to be in its band, though many oxides trap holes by themselves. A host's atom between the sites, with an empty site beside it, has sometimes just swung aside by about 1 Å, with its bonds whole. A small v is a vacancy.", "notes_with_values_in_HSE06_unless_they_name_another_method": ["In this host HSE06 traps a hole with no defect, about 0.24 eV from its band's edge. So a defect binds one only by as much as its level is deeper than that."], "band_gap_eV": {"HSE06": 4.21, "DD-r²SCAN": 5.54, "HISS": 5.39, "r²SCAN": 3.02}, "level_above_valence_band_eV": {"HSE06": 3.39, "DD-r²SCAN": 4.06, "HISS": 3.95, "r²SCAN": 2.65}, "distance_between_the_minima_u½Å": {"HSE06": 1.26, "DD-r²SCAN": 1.27, "HISS": 1.28, "r²SCAN": 1.25}, "longest_move_of_an_atom_Å": {"HSE06": 0.1, "DD-r²SCAN": 0.1, "HISS": 0.1, "r²SCAN": 0.09}, "part_of_each_relaxation_energy_from_ions_beyond_the_cell_eV": 0.3, "states": [{"charge": 1, "net_spin_μB": 2, "relaxation_energy_eV": {"HSE06": 0.81, "DD-r²SCAN": 0.87, "HISS": 0.9, "r²SCAN": 0.76}, "phonon_energy_meV": {"HSE06": 53, "DD-r²SCAN": 55, "HISS": 56, "r²SCAN": 50}, "Huang_Rhys_factor": {"HSE06": 14.0, "DD-r²SCAN": 14.0, "HISS": 14.0, "r²SCAN": 13.0}}, {"charge": 0, "net_spin_μB": 1, "structure_in_HSE06": "One Os lies on a 6-fold site of Ga, with 6 O at 2.01 to 2.09 Å.", "relaxation_energy_eV": {"HSE06": 0.8, "DD-r²SCAN": 0.86, "HISS": 0.88, "r²SCAN": 0.72}, "phonon_energy_meV": {"HSE06": 51, "DD-r²SCAN": 54, "HISS": 54, "r²SCAN": 49}, "Huang_Rhys_factor": {"HSE06": 13.0, "DD-r²SCAN": 14.0, "HISS": 15.0, "r²SCAN": 13.0}}], "electron_capture": {"reaction": "Os_Ga(+1) + e⁻ → Os_Ga(0)", "centre": "attractive", "energy_released_eV": {"HSE06": 0.81, "DD-r²SCAN": 1.48, "HISS": 1.44, "r²SCAN": 0.37}, "barrier_on_the_curves_eV": {"HSE06": 0.0, "HISS": 0.09, "r²SCAN": 0.05}, "Marcus's_barrier_eV": {"HSE06": 0.0, "DD-r²SCAN": 0.11, "HISS": 0.09, "r²SCAN": 0.05}, "emitted_light_eV": {"DD-r²SCAN": 0.62, "HISS": 0.56}, "absorbed_light_that_frees_the_carrier_eV": {"HSE06": 1.63, "DD-r²SCAN": 2.35, "HISS": 2.34, "r²SCAN": 1.13}, "doubts_on_the_cross_section": "The coupling along the line is very weak, as it is where symmetry forbids it, so other vibrations, or a band just past the edge, may carry the capture. An attractive centre often captures much faster through its hydrogen-like states.", "direct_multiphonon_cross_section_at_300_K_cm²": {"HSE06": 2e-18, "DD-r²SCAN": 1.9e-19, "HISS": 3.2e-19, "r²SCAN": 4e-19}, "its_range_among_the_hybrids_in_decades": 1.0, "in_HSE06": {"coupling_eV_per_u½Å": 0.0004, "coupling_taken_at": "Os_Ga(0)", "Sommerfeld_factor_at_300_K": 7.7, "coefficient_at_300_K_cm³_per_s": 4.5e-11, "cross_section_cm²": {"150 K": 4.2e-18, "450 K": 1.2e-18}, "its_activation_energy_near_300_K_eV": -0.03}}, "hole_capture": {"reaction": "Os_Ga(0) + h⁺ → Os_Ga(+1)", "centre": "neutral", "energy_released_eV": {"HSE06": 3.39, "DD-r²SCAN": 4.06, "HISS": 3.95, "r²SCAN": 2.65}, "barrier_on_the_curves_eV": {"DD-r²SCAN": "over 2.5", "HISS": "over 2.5"}, "Marcus's_barrier_eV": {"HSE06": 2.08, "DD-r²SCAN": "over 2.5", "HISS": "over 2.5", "r²SCAN": 1.23}, "emitted_light_eV": {"HSE06": 2.58, "DD-r²SCAN": 3.19, "HISS": 3.05, "r²SCAN": 1.89}, "its_width_at_0_K_eV": {"HSE06": 0.53, "DD-r²SCAN": 0.55, "HISS": 0.56, "r²SCAN": 0.51}, "absorbed_light_that_frees_the_carrier_eV": {"HSE06": 4.19, "DD-r²SCAN": 4.92, "HISS": 4.83}, "doubts_on_the_cross_section": "In HSE06 the capture releases over three times its relaxation energy, where one vibration gives far too little, and other routes usually take over. The coupling along the line is very weak, as it is where symmetry forbids it, so other vibrations, or a band just past the edge, may carry the capture.", "direct_multiphonon_cross_section_at_300_K_cm²": {"HSE06": "under 1e-24", "DD-r²SCAN": "under 1e-24", "HISS": "under 1e-24", "r²SCAN": "under 1e-24"}, "in_HSE06": {"coupling_eV_per_u½Å": 0.0037, "coupling_taken_at": "Os_Ga(+1)", "Sommerfeld_factor_at_300_K": 1.0}}, "agreement_between_methods": {"the_level_lies": {"in the gap's upper half": "HSE06, DD-r²SCAN, HISS and r²SCAN"}, "the_lower_barrier_on_the_curves_is": {"the electron's": "HSE06, DD-r²SCAN, HISS and r²SCAN"}, "the_electron's_capture_is": {"inverted": "HSE06, DD-r²SCAN and HISS", "not inverted": "r²SCAN"}, "the_hole's_capture_is": {"inverted": "HSE06, DD-r²SCAN, HISS and r²SCAN"}, "range_of_λ_among_the_hybrids_as_percent_of_its_mean": 10}, "atoms_in_HSE06": {"orbital_that_takes_the_carrier": "By Löwdin's projections at x = 0.5 and one k-point, which can make like atoms differ, it has 77% on Os1 (mostly d), and 0% on the half of the atoms that is furthest from the defect.", "bonds_and_near_distances_that_change_most_Å_from_+1_to_0": ["O2–Ga2 2.166 → 2.086", "O2–Ga1 2.162 → 2.085", "O2–Os1 1.975 → 2.041", "O3–Os1 1.988 → 2.052", "O4–Os1 1.988 → 2.051", "O1–Os1 1.956 → 2.012"], "columns": "atom | place at x = 0, in Å from the defect's middle | move to x = 1, in Å | moments at x = 0 and 1, in μB | Bader charges likewise", "nearest_atoms": ["Os1 | 0.00 0.00 0.00 | 0.00 0.00 0.01 | 1.50 0.81 | 2.11 1.67", "O1 | -1.91 0.00 -0.40 | -0.04 0.00 -0.03 | 0.12 0.06 | -1.25 -1.27", "O2 | 1.89 0.00 0.58 | 0.05 0.00 0.08 | 0.07 0.02 | -1.27 -1.29", "O3 | 0.31 1.55 -1.21 | 0.05 0.04 -0.02 | 0.07 0.02 | -1.23 -1.27", "O4 | 0.31 -1.55 -1.21 | 0.05 -0.05 -0.02 | 0.07 0.02 | -1.23 -1.27", "O5 | -0.16 -1.56 1.34 | 0.02 -0.04 0.02 | 0.02 0.01 | -1.27 -1.29", "O6 | -0.16 1.56 1.34 | 0.02 0.04 0.02 | 0.02 0.01 | -1.27 -1.29", "Ga1 | 1.76 1.56 2.07 | -0.01 -0.02 -0.01 | 0.01 0.00 | 2.04 2.04", "Ga2 | 1.77 -1.57 2.07 | -0.01 0.02 -0.01 | 0.01 0.00 | 2.04 2.04"]}, "curves_in_HSE06": {"columns": "x | Q in u½Å | the cell's energy in eV above its own minimum, of Os_Ga(+1) | of Os_Ga(0). Brackets mark a point that the curve leaves out, as one charge's electrons are changing their state there or before it, and a dash one that wasn't obtained.", "points": ["-2.18 | -2.75 | 2.603 | –", "-1.61 | -2.03 | 1.403 | –", "-1.06 | -1.34 | 0.604 | (1.792)", "-0.52 | -0.65 | 0.142 | 1.153", "0.00 | 0.00 | 0.000 | 0.502", "0.25 | 0.32 | 0.033 | 0.282", "0.50 | 0.63 | 0.131 | 0.125", "0.75 | 0.95 | 0.292 | 0.031", "1.00 | 1.26 | 0.517 | 0.000", "1.53 | 1.93 | 1.197 | 0.139", "2.10 | 2.64 | 2.231 | 0.598", "2.68 | 3.38 | 3.603 | 1.397", "3.30 | 4.16 | 5.382 | 2.596"]}, "host_crystal": {"primitive_cell_Å": ["0.0000 3.0398 0.0000", "-1.3888 0.0000 5.6410", "6.1283 -1.5199 0.0022"], "supercell_matrix": [[-2, -2, -1], [-4, 1, 0], [1, -1, -2]], "nearest_image_Å": 12.6, "means_over_directions_in_r²SCAN": {"optical_permittivity": 3.78, "static_permittivity": 11.0, "mean_longitudinal_optical_phonon_meV": 80}, "masses_of_one_band_and_valley_in_HSE06": {"electron": {"density_of_states": 0.27, "harmonic_mean": 0.27}, "hole": {"density_of_states": 3.7, "harmonic_mean": 3.6}}}, "run_times": ["HSE06 relaxation and search for lower electronic states in our DFT code, 3 runs (170 atoms): 39 to 54 s each on one H100.", "HSE06 in our DFT code: both charges' relaxations, the points of both curves, and the searches for lower electronic states (170 atoms): 315 s on one H100.", "HSE06 relaxation of the perfect supercell, and band edges in the primitive cell, in our DFT code (170 atoms): 19 s on one H200.", "HSE06 electron–phonon couplings with the band edges in our DFT code (170 atoms): 248 s on one H100.", "DD-r²SCAN in our DFT code: both charges' relaxations, the points of both curves, and the searches for lower electronic states (170 atoms): 468 s on one H100.", "DD-r²SCAN relaxation of the perfect supercell, and band edges in the primitive cell, in our DFT code (170 atoms): 17 s on one H200.", "HISS in our DFT code: both charges' relaxations, the points of both curves, and the searches for lower electronic states (170 atoms): 450 s on one H100.", "HISS relaxation of the perfect supercell, and band edges in the primitive cell, in our DFT code (170 atoms): 51 s on one H200.", "r²SCAN in our DFT code: both charges' relaxations, the points of both curves, and the searches for lower electronic states (170 atoms): 1,532 s on 32 vCPUs (AMD EPYC 9755).", "r²SCAN relaxation of the perfect supercell, and band edges in the primitive cell, in our DFT code (170 atoms): 20 s on 32 vCPUs (AMD EPYC)."]}